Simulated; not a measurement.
{"material": "amorphous SiO₂/largely crystalline HfO₂ with an oxide layer of 75% Nb and 25% La", "family": "dipole layers between amorphous silica and largely crystalline hafnia", "design": {"dopant": "Nb", "codopant": "La", "share": 25}, "added_cations_1e14_per_cm2": {"La": 1.81, "Nb": 5.44}, "method": "Learned potentials made this structure. NEP89 quenched the two films, and PET-MAD relaxed them, and then, with every mass set to 25 u, melted the middle of the stack at 5000 K, held it at 3200 K for 4.5 ps, cooled it to 1400 K in 9 ps and then to 100 K, and relaxed it. r²SCAN at 500 eV (PAW, Γ point, dipole correction) then relaxed it for up to 12 steps, towards 0.12 eV/Å. Atoms tagged 0 stayed where the potentials put them, and those tagged 2 moved as one body. The undoped stacks' and crystalline oxides' values were calculated beforehand in the DFT code, with the same PAW files. A threshold shift is the vacuum step of a blank, which is the same stack with a layer of HfO₂, less this stack's.", "check_against_measurements": "This method missed its check: for six elements, differences between mean shifts were 0.32 V off, where 0.25 was allowed and predicting no change gives 0.44. That supports a large change's direction, and not its size. The other quantities are unchecked. No measured shift was compared for Nb.", "limits": "There is no silicon channel, gate metal or fixed charge, and the layer was put at the interface by hand. The potentials have no explicit long-range electrostatics. PET-MAD's energies favour large dipoles more than r²SCAN's do, so it probably exaggerates differences between layers. The slab's free faces can set its gap. The melt's height is fixed by an assumed volume for each oxide, which the added thickness mostly repeats.", "note": "This is one small glass. Its step scatters from glass to glass by 0.6 to 1.2 V, depending on the layer, so only the mean of many is a prediction. A state's shares are as the DFT code divides it among the atoms, and another division would give other shares.", "zero_of_the_shifts": "The blank only adds HfO₂ to HfO₂, which should shift nothing, yet its vacuum step lies 0.26 ± 0.05 V from that of the stack with no layer, for an unknown cause. So the zero of these shifts is unsure by about that much, and those from the blank were mostly more negative than the measured ones. This layer's mean shift is negative from the blank and positive from the stack with no layer, so the calculation doesn't show which way it moves a threshold.", "threshold_shift_of_all_cells_V": {"mean": -0.256, "standard_error": 0.071, "cells": 127, "mean_from_the_stack_with_no_layer": 0.009}, "r2SCAN": {"vacuum_step_hafnia_less_silica_eV": -1.109, "slab_gap_eV": 2.907, "highest_filled_state_shares": {"Si": 0.0, "O": 0.95, "Hf": 0.05, "La": 0.0, "Nb": 0.0}, "lowest_empty_state_shares": {"Si": 0.0, "O": 0.31, "Hf": 0.04, "La": 0.0, "Nb": 0.65}, "threshold_shift_V": -0.37, "largest_force_left_eV_per_angstrom": 0.119, "dopants": {"La": {"effective_coordination_number": 5.14, "oxygen_bond_angstrom": 2.403, "share_of_its_oxygens_on_Si": 0.17, "share_of_its_oxygens_on_Hf": 0.58}, "Nb": {"effective_coordination_number": 4.84, "oxygen_bond_angstrom": 1.918, "share_of_its_oxygens_on_Si": 0.24, "share_of_its_oxygens_on_Hf": 0.52}}, "Si_O_Si_bridges": 42, "oxygens_on_one_Si": 12, "O_O_bonds": 0}, "structure_from_the_learned_potentials": {"cell_angstrom": [10.5, 10.5, 30.0], "elements": "Si O Si O O O O O O Si O O Si O O O Si O O O Si O O O Si O O O O O Si O Si Si Si Si Si Si O O O O O Si Si O O O Si O O Si O Si Si O O Si O Si O O O O Si O O O O O Si O O Hf O O O O O O O O Hf Hf O Hf O O Hf O O O O O O O O O Hf Hf Hf Hf Hf Hf Hf O Hf O O O O O Hf Hf Hf Hf O O O Hf O O O Hf O O O Hf O O O O O Hf Hf O O O O Hf O Hf O O La O O O O O O Nb O Nb O Nb Nb O O O Nb O O O O Nb La O O O", "tags": "00101001100001000111111100000101000011100011011011010110011001000110111021122122111211212121211222121211122111121121221122221122221212211212122111111111111111111111111111", "positions_angstrom": [[4.132, 8.754, 6.062], [2.688, 8.373, 5.36], [4.936, 2.438, 17.134], [7.721, 10.191, 6.423], [5.151, 2.521, 13.353], [3.812, 10.216, 6.67], [1.936, 1.716, 6.181], [3.978, 2.858, 10.334], [3.179, 8.881, 12.566], [5.612, 3.394, 6.774], [0.353, 2.418, 8.27], [10.269, 0.332, 6.776], [8.254, 7.881, 8.598], [9.477, 2.897, 10.455], [8.756, 3.938, 8.033], [3.432, 5.638, 8.48], [9.342, 2.672, 8.864], [1.507, 2.404, 10.624], [2.152, 6.543, 12.263], [6.442, 2.236, 10.712], [3.394, 7.479, 11.8], [5.749, 4.719, 10.869], [7.45, 6.244, 12.253], [1.279, 6.167, 9.873], [0.407, 1.832, 6.732], [3.043, 1.366, 8.45], [9.001, 9.326, 8.58], [4.945, 4.82, 6.351], [0.233, 7.231, 5.682], [3.919, 9.386, 15.732], [9.237, 6.753, 6.12], [3.333, 7.754, 10.185], [8.638, 3.799, 6.406], [2.546, 6.866, 9.105], [3.883, 5.871, 6.925], [1.753, 7.31, 6.208], [0.854, 6.02, 11.429], [4.779, 3.782, 14.321], [2.924, 0.313, 10.731], [9.83, 2.774, 5.905], [2.514, 5.866, 6.03], [5.71, 3.415, 8.378], [0.54, 4.51, 11.86], [9.258, 1.972, 13.874], [7.04, 8.724, 6.204], [5.686, 4.95, 13.65], [0.058, 2.204, 12.892], [8.46, 1.379, 8.386], [5.484, 3.351, 10.002], [8.119, 1.708, 12.738], [4.424, 7.41, 6.95], [8.485, 7.356, 11.664], [5.634, 8.903, 5.4], [5.938, 5.674, 12.188], [0.274, 2.973, 11.467], [9.16, 6.843, 7.743], [8.917, 5.226, 5.692], [2.838, 1.751, 10.002], [8.014, 7.47, 10.113], [3.354, 1.25, 6.882], [6.888, 8.104, 7.726], [10.023, 6.87, 11.743], [7.098, 3.296, 6.109], [4.581, 2.198, 6.37], [8.854, 0.055, 7.536], [2.957, 0.797, 13.362], [3.195, 4.102, 14.387], [1.863, 7.658, 7.827], [8.451, 8.76, 12.484], [4.83, 6.845, 12.118], [3.539, 10.423, 12.168], [8.114, 7.74, 5.458], [9.203, 1.533, 24.585], [9.648, 10.057, 20.563], [7.876, 6.914, 18.929], [6.394, 1.531, 24.636], [9.204, 5.036, 24.583], [8.197, 8.531, 20.986], [1.464, 3.282, 22.824], [3.959, 8.532, 24.586], [5.39, 8.401, 20.682], [9.427, 0.607, 14.8], [9.475, 0.085, 16.912], [10.498, 10.28, 24.212], [10.163, 8.762, 17.85], [7.02, 1.457, 18.635], [3.954, 1.538, 24.581], [8.089, 5.108, 20.97], [7.831, 1.533, 23.113], [9.664, 1.464, 20.823], [3.995, 6.781, 22.627], [8.859, 3.211, 14.809], [9.21, 8.534, 24.586], [1.907, 8.357, 17.104], [0.034, 8.669, 15.084], [3.951, 5.036, 24.587], [6.393, 5.031, 24.637], [3.989, 3.289, 22.627], [7.04, 4.65, 19.138], [5.248, 6.782, 24.212], [6.884, 8.699, 19.406], [2.583, 5.034, 23.111], [9.586, 3.397, 20.48], [9.41, 6.632, 20.356], [4.176, 6.758, 20.556], [6.714, 3.283, 22.823], [0.001, 6.782, 24.208], [7.611, 2.834, 19.984], [5.701, 8.37, 17.81], [0.878, 0.726, 17.023], [1.02, 3.026, 19.361], [9.24, 3.281, 22.629], [1.648, 4.971, 19.39], [9.119, 3.943, 16.668], [7.831, 5.033, 23.112], [4.117, 10.173, 20.512], [9.243, 10.281, 22.628], [1.144, 5.033, 24.634], [5.504, 5.699, 19.68], [2.031, 1.359, 18.728], [1.144, 1.532, 24.64], [6.4, 8.534, 24.638], [6.717, 10.282, 22.82], [5.244, 3.283, 24.21], [3.381, 2.036, 17.367], [3.12, 7.192, 18.884], [6.719, 6.784, 22.826], [5.251, 10.281, 24.211], [1.467, 10.283, 22.824], [3.994, 10.279, 22.629], [0.206, 8.248, 20.608], [9.244, 6.784, 22.626], [8.332, 10.25, 18.896], [2.586, 8.534, 23.112], [2.58, 1.533, 23.113], [5.942, 0.186, 19.78], [2.85, 5.219, 20.909], [1.47, 6.784, 22.818], [3.174, 9.876, 18.717], [10.494, 3.281, 24.212], [2.945, 1.289, 20.631], [7.836, 8.533, 23.114], [1.151, 8.531, 24.635], [2.765, 8.568, 20.945], [1.966, 10.308, 15.076], [2.772, 4.734, 17.695], [0.57, 6.622, 18.761], [6.606, 0.151, 14.016], [5.154, 0.01, 11.873], [9.265, 4.422, 18.707], [1.501, 6.318, 15.581], [6.285, 1.401, 12.444], [0.661, 3.75, 16.229], [3.925, 8.142, 17.049], [5.901, 1.148, 17.008], [2.201, 4.676, 15.955], [1.544, 8.489, 19.152], [6.774, 7.873, 14.356], [7.266, 4.647, 17.098], [5.134, 3.431, 15.852], [0.13, 7.484, 16.449], [5.623, 3.104, 18.482], [9.348, 6.1, 16.245], [0.188, 5.106, 20.862], [0.853, 10.334, 19.51], [7.816, 9.327, 14.254], [6.896, 6.8, 16.349], [8.696, 1.912, 17.4], [4.422, 6.628, 16.204], [8.131, 9.17, 16.169]]}, "structure_after_r2SCAN": {"cell_angstrom": [10.5, 10.5, 30.0], "elements": "Si O Si O O O O O O Si O O Si O O O Si O O O Si O O O Si O O O O O Si O Si Si Si Si Si Si O O O O O Si Si O O O Si O O Si O Si Si O O Si O Si O O O O Si O O O O O Si O O Hf O O O O O O O O Hf Hf O Hf O O Hf O O O O O O O O O Hf Hf Hf Hf Hf Hf Hf O Hf O O O O O Hf Hf Hf Hf O O O Hf O O O Hf O O O Hf O O O O O Hf Hf O O O O Hf O Hf O O La O O O O O O Nb O Nb O Nb Nb O O O Nb O O O O Nb La O O O", "tags": "00101001100001000111111100000101000011100011011011010110011001000110111021122122111211212121211222121211122111121121221122221122221212211212122111111111111111111111111111", "positions_angstrom": [[4.132, 8.754, 6.062], [2.688, 8.373, 5.36], [5.128, 1.99, 16.81], [7.721, 10.191, 6.423], [5.475, 2.461, 13.0], [3.812, 10.216, 6.67], [1.936, 1.716, 6.181], [4.095, 2.755, 10.372], [3.335, 8.807, 12.54], [5.612, 3.394, 6.774], [0.353, 2.418, 8.27], [10.269, 0.332, 6.776], [8.254, 7.881, 8.598], [9.531, 2.915, 10.447], [8.756, 3.938, 8.033], [3.432, 5.638, 8.48], [9.342, 2.672, 8.864], [1.585, 2.357, 10.552], [2.228, 6.494, 12.255], [6.617, 2.131, 10.531], [3.484, 7.397, 11.77], [5.868, 4.609, 10.85], [7.554, 6.115, 12.231], [1.304, 6.145, 9.876], [0.407, 1.832, 6.732], [3.043, 1.366, 8.45], [9.001, 9.326, 8.58], [4.945, 4.82, 6.351], [0.233, 7.231, 5.682], [4.169, 8.83, 15.482], [9.237, 6.753, 6.12], [3.371, 7.732, 10.172], [8.638, 3.799, 6.406], [2.546, 6.866, 9.105], [3.883, 5.871, 6.925], [1.753, 7.31, 6.208], [0.931, 5.944, 11.435], [4.947, 3.551, 14.066], [3.038, 0.256, 10.735], [9.83, 2.774, 5.905], [2.514, 5.866, 6.03], [5.71, 3.415, 8.378], [0.665, 4.425, 11.869], [9.376, 1.578, 13.62], [7.04, 8.724, 6.204], [5.849, 4.851, 13.625], [0.195, 2.021, 12.76], [8.46, 1.379, 8.386], [5.58, 3.257, 9.985], [8.396, 1.096, 12.383], [4.424, 7.41, 6.95], [8.557, 7.243, 11.632], [5.634, 8.903, 5.4], [6.034, 5.569, 12.148], [0.366, 2.908, 11.413], [9.16, 6.843, 7.743], [8.917, 5.226, 5.692], [2.929, 1.696, 10.011], [8.055, 7.411, 10.102], [3.354, 1.25, 6.882], [6.888, 8.104, 7.726], [10.088, 6.772, 11.754], [7.098, 3.296, 6.109], [4.581, 2.198, 6.37], [8.854, 0.055, 7.536], [3.34, 0.705, 13.353], [3.366, 3.866, 13.976], [1.863, 7.658, 7.827], [8.474, 8.63, 12.458], [4.904, 6.712, 12.04], [3.77, 10.326, 12.103], [8.114, 7.74, 5.458], [9.578, 1.029, 24.241], [9.858, 9.584, 20.196], [8.139, 6.415, 18.562], [6.769, 1.026, 24.291], [9.579, 4.531, 24.238], [8.472, 8.04, 20.6], [1.839, 2.778, 22.479], [4.334, 8.027, 24.242], [5.682, 7.916, 20.292], [9.579, 0.257, 14.564], [9.727, -0.365, 16.6], [10.873, 9.776, 23.867], [10.376, 8.337, 17.704], [7.264, 1.03, 18.275], [4.329, 1.034, 24.237], [8.387, 4.628, 20.609], [8.206, 1.028, 22.768], [9.523, 0.965, 20.525], [4.37, 6.277, 22.282], [8.788, 2.802, 14.47], [9.585, 8.029, 24.241], [2.12, 7.95, 16.896], [0.31, 8.453, 15.056], [4.326, 4.531, 24.242], [6.768, 4.527, 24.292], [4.364, 2.784, 22.282], [7.28, 4.241, 18.745], [5.623, 6.278, 23.868], [7.151, 8.201, 18.993], [2.958, 4.529, 22.766], [9.785, 2.915, 20.114], [9.686, 6.167, 19.996], [4.444, 6.28, 20.226], [7.089, 2.778, 22.478], [0.376, 6.278, 23.863], [7.806, 2.458, 19.566], [5.933, 7.77, 17.437], [1.098, 0.305, 16.837], [1.224, 2.523, 19.116], [9.615, 2.777, 22.284], [1.892, 4.504, 19.091], [9.321, 3.512, 16.303], [8.206, 4.528, 22.767], [4.443, 9.692, 20.183], [9.618, 9.776, 22.284], [1.519, 4.528, 24.289], [5.752, 5.26, 19.316], [2.3, 0.912, 18.494], [1.519, 1.027, 24.295], [6.775, 8.029, 24.293], [7.092, 9.777, 22.476], [5.618, 2.778, 23.865], [3.606, 1.463, 17.032], [3.326, 6.642, 18.579], [7.094, 6.279, 22.481], [5.626, 9.776, 23.866], [1.842, 9.778, 22.479], [4.369, 9.775, 22.285], [0.492, 7.772, 20.332], [9.619, 6.279, 22.281], [8.547, 9.794, 18.501], [2.961, 8.029, 22.768], [2.955, 1.028, 22.768], [6.202, -0.305, 19.373], [3.152, 4.707, 20.568], [1.845, 6.28, 22.474], [3.421, 9.382, 18.441], [10.869, 2.777, 23.868], [3.286, 0.83, 20.328], [8.21, 8.028, 22.769], [1.526, 8.026, 24.291], [3.077, 8.076, 20.619], [2.338, 10.007, 14.975], [2.884, 4.132, 17.342], [0.809, 6.164, 18.433], [6.611, 0.165, 13.954], [5.364, -0.199, 11.669], [9.53, 3.958, 18.312], [1.674, 5.956, 15.382], [6.527, 1.176, 12.212], [0.82, 3.323, 15.685], [4.124, 7.556, 16.767], [6.146, 0.746, 16.647], [2.37, 4.285, 15.584], [1.81, 8.054, 18.896], [6.534, 7.818, 14.144], [7.464, 4.205, 16.705], [5.173, 3.044, 15.565], [0.308, 7.096, 16.258], [5.81, 2.673, 18.134], [9.531, 5.71, 15.884], [0.437, 4.621, 20.503], [1.127, 9.928, 19.321], [7.677, 9.186, 14.132], [7.072, 6.3, 15.834], [8.944, 1.479, 17.066], [4.526, 6.033, 15.895], [8.302, 8.724, 15.886]]}, "run_times": ["melt and quench of 2 cells with the learned potential PET-MAD, 64 runs (170 atoms): 2,543 to 5,488 s each on 4 vCPUs (AMD EPYC, Intel Xeon).", "r²SCAN relaxation, 128 runs (170 atoms): 110 to 845 s each on 16 vCPUs (AMD EPYC, Intel Xeon).", "HSE06 single point, 4 runs (170 atoms): 463 to 545 s each on 16 vCPUs (AMD EPYC)."]}